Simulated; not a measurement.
{"formula": "NpI3", "space_group": "Cmcm", "property": "band gap", "method": {"name": "HSE06, without phonons or spin–orbit coupling", "program": "dft", "known_error": "We have no test on such magnets, and in our tests on four magnetic dioxides of actinides HSE06 missed the measured gap by 0.3 eV on average."}, "notes": ["Whether the gap is direct is judged in the zone of the magnetic cell, which is twice as large as the crystal's primitive cell and folds its bands.", "Spin–orbit coupling, which is left out, splits a partly filled f shell, and may change this gap markedly.", "The remaining notes are on the crystal's structure and ground state.", "A partly filled 5f shell has several states in r²SCAN, and a calculation can end in one that is up to 0.1 eV per atom above the lowest, with another gap and another ranking of the magnetic orders.", "The ground state's moments on neptunium are the spins alone, without the orbital moments that spin–orbit coupling brings. The real moments on neptunium, and their order, may be quite different, or they may vanish.", "r²SCAN puts the filled 5f levels of neptunium too high and the empty ones too low, so the real gap may be much wider than r²SCAN's, as it was by 1.5 to 2 eV in our tests of three dioxides.", "r²SCAN+rVV10 can choose the wrong magnetic order, or give one to a crystal that really has none."], "caution": "The crystal's structure or ground state is in some doubt; see the notes after the results.", "values": {"band_gap_eV": 2.56, "gap_type": "indirect", "least_direct_gap_eV": 2.71, "band_gap_with_spin_orbit_eV": null}, "structure": {"cell": {"a": 4.316, "b": 14.059, "c": 9.961}, "sites": [["Np", "4c", 0, 0.2406, 0.25], ["I", "4c", 0, 0.5789, 0.25], ["I", "8f", 0, 0.146, 0.5659]], "relaxed_in": "r²SCAN+rVV10", "starting_structure": "a calculated one from the Materials Project"}, "ground_state": {"method": "r²SCAN+rVV10", "program": "dft", "energy_above_hull_meV_per_atom": 0, "band_gap_eV": 1.55, "band_gap_with_spin_orbit_eV": 1.35, "magnetic_order": "antiferromagnetic"}, "notes_on_the_results": {"notes": ["HSE06 with spin–orbit coupling isn't set up here for magnets. The change that the coupling makes in r²SCAN+rVV10 would leave a gap of 2.36 eV, but what it does to this partly filled shell there needn't hold in HSE06.", "The remaining notes are on the crystal's structure and ground state.", "In its magnetic order, a distortion strains the crystal by up to 0.2% and shifts atoms by up to 0.01 Å, which is averaged out in the structure that is given.", "The ground state's band edges weren't searched for again with spin–orbit coupling, so its gap with that may be too wide."]}, "run_times": {"this_property": ["HSE06 single point with band energies (16 atoms, 15 k-points, bands at 7 k-points, spin-polarised): 27 min on 16 vCPUs (AMD EPYC).", "HSE06 single point with band energies (16 atoms, 15 k-points, bands at 7 k-points, spin-polarised): 9.7 min on 32 vCPUs (AMD EPYC).", "PBEsol+U single point, 2 runs (16 atoms, 12 k-points, spin-polarised): 22 to 88 s each on 4 vCPUs (AMD EPYC).", "PBEsol+U single point (16 atoms, 12 k-points, spin-polarised): 73 s on 16 vCPUs (AMD EPYC).", "PBEsol+U search for the lowest filling of the orbitals (16 atoms, 12 k-points, spin-polarised, light settings): 11 min on 4 vCPUs (AMD EPYC).", "Together these used 14 vCPU-hours."]}}